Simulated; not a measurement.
{"material": "amorphous Zr₀.₇B₀.₃O₁.₃₅N₀.₃₄ on 4H-SiC", "family": "amorphous insulators on GaN and silicon carbide", "design": {"channel": "4H-SiC", "host": "Zr", "guest": "B", "share": 0.3, "nitrogen": 0.2}, "what": "one periodic stack of amorphous Zr₀.₇B₀.₃O₁.₃₅N₀.₃₄ and 4H-SiC(0001), with two interfaces", "formula": "Zr28B12C120H24N16O62Si120", "method": "Quenched from the melt with the learned potential PET-MAD, and partly relaxed in r²SCAN with the channel's inner planes held. The barriers use this stack's line-up, HSE06 edges for the channel, and dielectric-dependent PBE0 edges for the vibrating glass. The channel is two mirrored halves, whose backs are capped with hydrogen and face each other across a gap.", "check_against_measurements": {"summary": "Barriers for holes were compared with 18 photoemission values from three groups, mostly of simple oxides on GaN. A change of insulator within one group's values was 0.63 eV off, against 1.03 eV for predicting no change, but among the metal oxides alone it was hardly better than predicting no change. Barriers for electrons failed the same check (1.6 eV off, no better than no change), and oxynitrides, the interface's own dipole and the other properties are unchecked.", "properties": {"barrier for holes": {"bar": "missed, with an error in a change of 0.63 eV, where 0.5 was allowed and predicting no change gives 1.03", "least_change_taken_as_resolved": "0.65 eV"}}, "failed": {"barrier for electrons": "an error in a change of 1.63 eV, against a bar of 0.50 and 1.60 for predicting no change"}}, "known_limit": "Against 12 measured cases on GaN and SiC, ten of this method's conduction edges were within about 0.8 eV, as often high as low. MgO's was about 3 eV too low, and that of an oxide of Al and Ti 1.5 eV too high. So a change in the barrier for electrons between insulators was no better than predicting none.", "caveats": ["By our own rule, a cell is partly crystallised if its cations' strongest Bragg peak is over half a perfect crystal's. Glassy ones have 0.15 to 0.4 of it, and some lie between.", "The hybrid's gaps of these glasses can miss those of real films by about 2 eV either way. Silica's is 9.9 eV against a measured 8.9 (Afanas'ev and Stesmans, 2000), and MgO's barriers on GaN are 2.3 eV for holes and 0.1 for electrons, against a measured 1.2 and 2.8 (Supardan and colleagues, 2019)."], "quench_ps": 13.8, "partly_crystallised": false, "strongest_bragg_peak_of_the_cations": 0.193, "barriers_ev": {"electrons": 0.539, "holes": 0.981}, "r2scan_gap_at_one_k_point_ev": 2.555, "largest_force_left_ev_angstrom": 0.081, "structure_from_learned_potential": {"lattice_angstrom": [[9.228, 5.328, 0.0], [-9.228, 5.328, 0.0], [0.0, 0.0, 44.755]], "sites_fractional": [["Si", 0.9978, 0.5004, 0.6132], ["Si", 0.1701, 0.8307, 0.6114], ["Si", 0.0034, 0.001, 0.6123], ["Si", 0.1695, 0.3336, 0.6137], ["Si", 0.3314, 0.6679, 0.6115], ["Si", 0.332, 0.1669, 0.612], ["Si", 0.5002, 0.5008, 0.6129], ["Si", 0.6679, 0.8342, 0.6105], ["Si", 0.4985, 0.0016, 0.6109], ["Si", 0.6694, 0.3358, 0.6137], ["Si", 0.83, 0.664, 0.6135], ["Si", 0.8357, 0.1629, 0.6141], ["C", 0.1648, 0.6639, 0.5975], ["C", 0.3324, 0.0008, 0.5977], ["C", 0.1678, 0.1679, 0.5979], ["C", 0.3343, 0.5017, 0.599], ["C", 0.4996, 0.8344, 0.5979], ["C", 0.5007, 0.3338, 0.5993], ["C", 0.6663, 0.6661, 0.5984], ["C", 0.8358, 0.0001, 0.598], ["C", 0.6697, 0.1675, 0.5996], ["C", 0.833, 0.5007, 0.5983], ["C", 0.0008, 0.8311, 0.5999], ["C", 0.0002, 0.3325, 0.6004], ["Si", 0.1658, 0.6658, 0.5557], ["Si", 0.3329, 0.0003, 0.5557], ["Si", 0.1669, 0.1671, 0.5561], ["Si", 0.3334, 0.5001, 0.5564], ["Si", 0.4998, 0.8334, 0.5557], ["Si", 0.5003, 0.3337, 0.5565], ["Si", 0.6665, 0.6661, 0.5561], ["Si", 0.834, 0.0006, 0.5559], ["Si", 0.6679, 0.1673, 0.5565], ["Si", 0.8332, 0.5002, 0.5563], ["Si", 0.9999, 0.8325, 0.5566], ["Si", 0.9997, 0.3329, 0.557], ["C", 0.1667, 0.5, 0.5421], ["C", 0.3333, 0.8333, 0.5421], ["C", 0.1667, 1.0, 0.5421], ["C", 0.3333, 0.3333, 0.5421], ["C", 0.5, 0.6667, 0.5421], ["C", 0.5, 0.1667, 0.5421], ["C", 0.6667, 0.5, 0.5421], ["C", 0.8333, 0.8333, 0.5421], ["C", 0.6667, 1.0, 0.5421], ["C", 0.8333, 0.3333, 0.5421], ["C", 0.0, 0.6667, 0.5421], ["C", 0.0, 0.1667, 0.5421], ["Si", 0.1667, 0.5, 0.4998], ["Si", 0.3333, 0.8333, 0.4998], ["Si", 0.1667, 1.0, 0.4998], ["Si", 0.3333, 0.3333, 0.4998], ["Si", 0.5, 0.6667, 0.4998], ["Si", 0.5, 0.1667, 0.4998], ["Si", 0.6667, 0.5, 0.4998], ["Si", 0.8333, 0.8333, 0.4998], ["Si", 0.6667, 1.0, 0.4998], ["Si", 0.8333, 0.3333, 0.4998], ["Si", 0.0, 0.6667, 0.4998], ["Si", 0.0, 0.1667, 0.4998], ["C", 0.1667, 0.6667, 0.4857], ["C", 0.3333, 0.0, 0.4857], ["C", 0.1667, 0.1667, 0.4857], ["C", 0.3333, 0.5, 0.4857], ["C", 0.5, 0.8333, 0.4857], ["C", 0.5, 0.3333, 0.4857], ["C", 0.6667, 0.6667, 0.4857], ["C", 0.8333, 0.0, 0.4857], ["C", 0.6667, 0.1667, 0.4857], ["C", 0.8333, 0.5, 0.4857], ["C", 0.0, 0.8333, 0.4857], ["C", 0.0, 0.3333, 0.4857], ["Si", 0.1667, 0.6667, 0.4435], ["Si", 0.3333, 0.0, 0.4435], ["Si", 0.1667, 0.1667, 0.4435], ["Si", 0.3333, 0.5, 0.4435], ["Si", 0.5, 0.8333, 0.4435], ["Si", 0.5, 0.3333, 0.4435], ["Si", 0.6667, 0.6667, 0.4435], ["Si", 0.8333, 0.0, 0.4435], ["Si", 0.6667, 0.1667, 0.4435], ["Si", 0.8333, 0.5, 0.4435], ["Si", 0.0, 0.8333, 0.4435], ["Si", 0.0, 0.3333, 0.4435], ["C", 1.0, 0.5, 0.4296], ["C", 0.1667, 0.8333, 0.4296], ["C", 0.0, 0.0, 0.4296], ["C", 0.1667, 0.3333, 0.4296], ["C", 0.3333, 0.6667, 0.4296], ["C", 0.3333, 0.1667, 0.4296], ["C", 0.5, 0.5, 0.4296], ["C", 0.6667, 0.8333, 0.4296], ["C", 0.5, 1.0, 0.4296], ["C", 0.6667, 0.3333, 0.4296], ["C", 0.8333, 0.6667, 0.4296], ["C", 0.8333, 0.1667, 0.4296], ["Si", 1.0, 0.5, 0.3873], ["Si", 0.1667, 0.8333, 0.3873], ["Si", 0.0, 0.0, 0.3873], ["Si", 0.1667, 0.3333, 0.3873], ["Si", 0.3333, 0.6667, 0.3873], ["Si", 0.3333, 0.1667, 0.3873], ["Si", 0.5, 0.5, 0.3873], ["Si", 0.6667, 0.8333, 0.3873], ["Si", 0.5, 1.0, 0.3873], ["Si", 0.6667, 0.3333, 0.3873], ["Si", 0.8333, 0.6667, 0.3873], ["Si", 0.8333, 0.1667, 0.3873], ["C", 0.1667, 0.6667, 0.3732], ["C", 0.3333, 0.0, 0.3732], ["C", 0.1667, 0.1667, 0.3732], ["C", 0.3333, 0.5, 0.3732], ["C", 0.5, 0.8333, 0.3732], ["C", 0.5, 0.3333, 0.3732], ["C", 0.6667, 0.6667, 0.3732], ["C", 0.8333, 0.0, 0.3732], ["C", 0.6667, 0.1667, 0.3732], ["C", 0.8333, 0.5, 0.3732], ["C", 0.0, 0.8333, 0.3732], ["C", 0.0, 0.3333, 0.3732], ["H", 0.1667, 0.6667, 0.3493], ["H", 0.3333, 0.0, 0.3493], ["H", 0.1667, 0.1667, 0.3493], ["H", 0.3333, 0.5, 0.3493], ["H", 0.5, 0.8333, 0.3493], ["H", 0.5, 0.3333, 0.3493], ["H", 0.6667, 0.6667, 0.3493], ["H", 0.8333, 0.0, 0.3493], ["H", 0.6667, 0.1667, 0.3493], ["H", 0.8333, 0.5, 0.3493], ["H", 0.0, 0.8333, 0.3493], ["H", 0.0, 0.3333, 0.3493], ["Si", 0.9978, 0.5022, 0.9994], ["Si", 0.1646, 0.835, 0.0008], ["Si", 0.0013, 0.0029, 0.0002], ["Si", 0.1682, 0.3366, 0.9981], ["Si", 0.3326, 0.669, 0.9999], ["Si", 0.3343, 0.1652, 0.9977], ["Si", 0.5034, 0.5085, 0.9985], ["Si", 0.6694, 0.8373, 0.0009], ["Si", 0.506, 0.0037, 0.0035], ["Si", 0.6673, 0.3373, 0.9976], ["Si", 0.8334, 0.6716, 0.9985], ["Si", 0.8318, 0.1681, 0.0024], ["C", 0.1648, 0.6672, 0.0137], ["C", 0.335, 0.0008, 0.0138], ["C", 0.17, 0.1697, 0.0127], ["C", 0.3345, 0.5028, 0.0134], ["C", 0.5005, 0.8339, 0.0146], ["C", 0.5, 0.3362, 0.0115], ["C", 0.6683, 0.6701, 0.0142], ["C", 0.8352, 0.0036, 0.0147], ["C", 0.6688, 0.1737, 0.0153], ["C", 0.8325, 0.5027, 0.0128], ["C", 0.9993, 0.8355, 0.0143], ["C", 0.0002, 0.336, 0.0132], ["Si", 0.1659, 0.6663, 0.0562], ["Si", 0.3332, 0.0003, 0.0564], ["Si", 0.1679, 0.1676, 0.0555], ["Si", 0.3338, 0.5002, 0.0557], ["Si", 0.4998, 0.8326, 0.0567], ["Si", 0.4999, 0.334, 0.0551], ["Si", 0.6669, 0.6669, 0.0561], ["Si", 0.8339, 0.0004, 0.0567], ["Si", 0.6673, 0.1688, 0.057], ["Si", 0.8329, 0.5003, 0.0556], ["Si", 0.9994, 0.8333, 0.0563], ["Si", 0.0003, 0.3341, 0.056], ["C", 0.1667, 0.5, 0.0702], ["C", 0.3333, 0.8333, 0.0702], ["C", 0.1667, 1.0, 0.0702], ["C", 0.3333, 0.3333, 0.0702], ["C", 0.5, 0.6667, 0.0702], ["C", 0.5, 0.1667, 0.0702], ["C", 0.6667, 0.5, 0.0702], ["C", 0.8333, 0.8333, 0.0702], ["C", 0.6667, 1.0, 0.0702], ["C", 0.8333, 0.3333, 0.0702], ["C", 0.0, 0.6667, 0.0702], ["C", 0.0, 0.1667, 0.0702], ["Si", 0.1667, 0.5, 0.1125], ["Si", 0.3333, 0.8333, 0.1125], ["Si", 0.1667, 1.0, 0.1125], ["Si", 0.3333, 0.3333, 0.1125], ["Si", 0.5, 0.6667, 0.1125], ["Si", 0.5, 0.1667, 0.1125], ["Si", 0.6667, 0.5, 0.1125], ["Si", 0.8333, 0.8333, 0.1125], ["Si", 0.6667, 1.0, 0.1125], ["Si", 0.8333, 0.3333, 0.1125], ["Si", 0.0, 0.6667, 0.1125], ["Si", 0.0, 0.1667, 0.1125], ["C", 0.1667, 0.6667, 0.1266], ["C", 0.3333, 0.0, 0.1266], ["C", 0.1667, 0.1667, 0.1266], ["C", 0.3333, 0.5, 0.1266], ["C", 0.5, 0.8333, 0.1266], ["C", 0.5, 0.3333, 0.1266], ["C", 0.6667, 0.6667, 0.1266], ["C", 0.8333, 0.0, 0.1266], ["C", 0.6667, 0.1667, 0.1266], ["C", 0.8333, 0.5, 0.1266], ["C", 0.0, 0.8333, 0.1266], ["C", 0.0, 0.3333, 0.1266], ["Si", 0.1667, 0.6667, 0.1688], ["Si", 0.3333, 0.0, 0.1688], ["Si", 0.1667, 0.1667, 0.1688], ["Si", 0.3333, 0.5, 0.1688], ["Si", 0.5, 0.8333, 0.1688], ["Si", 0.5, 0.3333, 0.1688], ["Si", 0.6667, 0.6667, 0.1688], ["Si", 0.8333, 0.0, 0.1688], ["Si", 0.6667, 0.1667, 0.1688], ["Si", 0.8333, 0.5, 0.1688], ["Si", 0.0, 0.8333, 0.1688], ["Si", 0.0, 0.3333, 0.1688], ["C", 1.0, 0.5, 0.1827], ["C", 0.1667, 0.8333, 0.1827], ["C", 0.0, 0.0, 0.1827], ["C", 0.1667, 0.3333, 0.1827], ["C", 0.3333, 0.6667, 0.1827], ["C", 0.3333, 0.1667, 0.1827], ["C", 0.5, 0.5, 0.1827], ["C", 0.6667, 0.8333, 0.1827], ["C", 0.5, 1.0, 0.1827], ["C", 0.6667, 0.3333, 0.1827], ["C", 0.8333, 0.6667, 0.1827], ["C", 0.8333, 0.1667, 0.1827], ["Si", 1.0, 0.5, 0.225], ["Si", 0.1667, 0.8333, 0.225], ["Si", 0.0, 0.0, 0.225], ["Si", 0.1667, 0.3333, 0.225], ["Si", 0.3333, 0.6667, 0.225], ["Si", 0.3333, 0.1667, 0.225], ["Si", 0.5, 0.5, 0.225], ["Si", 0.6667, 0.8333, 0.225], ["Si", 0.5, 1.0, 0.225], ["Si", 0.6667, 0.3333, 0.225], ["Si", 0.8333, 0.6667, 0.225], ["Si", 0.8333, 0.1667, 0.225], ["C", 0.1667, 0.6667, 0.2391], ["C", 0.3333, 0.0, 0.2391], ["C", 0.1667, 0.1667, 0.2391], ["C", 0.3333, 0.5, 0.2391], ["C", 0.5, 0.8333, 0.2391], ["C", 0.5, 0.3333, 0.2391], ["C", 0.6667, 0.6667, 0.2391], ["C", 0.8333, 0.0, 0.2391], ["C", 0.6667, 0.1667, 0.2391], ["C", 0.8333, 0.5, 0.2391], ["C", 0.0, 0.8333, 0.2391], ["C", 0.0, 0.3333, 0.2391], ["H", 0.1667, 0.6667, 0.263], ["H", 0.3333, 0.0, 0.263], ["H", 0.1667, 0.1667, 0.263], ["H", 0.3333, 0.5, 0.263], ["H", 0.5, 0.8333, 0.263], ["H", 0.5, 0.3333, 0.263], ["H", 0.6667, 0.6667, 0.263], ["H", 0.8333, 0.0, 0.263], ["H", 0.6667, 0.1667, 0.263], ["H", 0.8333, 0.5, 0.263], ["H", 0.0, 0.8333, 0.263], ["H", 0.0, 0.3333, 0.263], ["O", 0.8321, 0.1376, 0.6518], ["Zr", 0.1254, 0.4729, 0.782], ["O", 0.5538, 0.8026, 0.6962], ["O", 0.183, 0.3322, 0.6497], ["O", 0.4213, 0.9543, 0.8513], ["N", 0.4147, 0.1933, 0.8943], ["O", 0.6824, 0.3475, 0.65], ["Zr", 0.6971, 0.7265, 0.9334], ["N", 0.2919, 0.7943, 0.6947], ["Zr", 0.9223, 0.7847, 0.7287], ["N", 0.0238, 0.5864, 0.7659], ["N", 0.8254, 0.6733, 0.9601], ["B", 0.6742, 0.0786, 0.9515], ["O", 0.6214, 0.8395, 0.8257], ["N", 0.163, 0.3479, 0.9603], ["N", 0.1678, 0.5165, 0.9121], ["O", 0.9464, 0.192, 0.8414], ["Zr", 0.3375, 0.5048, 0.933], ["O", 0.3567, 0.6868, 0.8624], ["Zr", 0.9096, 0.3596, 0.8542], ["Zr", 0.6416, 0.9927, 0.6759], ["O", 0.1187, 0.8513, 0.8538], ["O", 0.0986, 0.0758, 0.8364], ["B", 0.3286, 0.5666, 0.8447], ["O", 0.7867, 0.0619, 0.7118], ["Zr", 0.5193, 0.4279, 0.8208], ["Zr", 0.0574, 0.9117, 0.9308], ["O", 0.7393, 0.564, 0.8332], ["Zr", 0.4965, 0.8643, 0.8901], ["O", 0.986, 0.5851, 0.8462], ["N", 0.6107, 0.1748, 0.7486], ["B", 0.0655, 0.5882, 0.736], ["O", 0.1555, 0.9162, 0.7075], ["O", 0.3237, 0.6705, 0.9633], ["O", 0.3219, 0.6834, 0.6484], ["O", 0.8225, 0.8359, 0.8516], ["O", 0.2031, 0.5291, 0.8277], ["O", 0.7103, 0.2486, 0.8439], ["O", 0.399, 0.2234, 0.7045], ["O", 0.3392, 0.1411, 0.9613], ["Zr", 0.9892, 0.1081, 0.8023], ["Zr", 0.5927, 0.5299, 0.7495], ["B", 0.6526, 0.2167, 0.7185], ["O", 0.99, 0.5023, 0.9613], ["O", 0.4897, 0.0018, 0.6478], ["O", 0.8332, 0.8803, 0.8001], ["Zr", 0.854, 0.5323, 0.7962], ["N", 0.1499, 0.0826, 0.8971], ["B", 0.2933, 0.2151, 0.9015], ["O", 0.3976, 0.222, 0.8287], ["O", 0.8101, 0.1585, 0.9646], ["O", 0.5637, 0.1079, 0.6981], ["O", 0.2966, 0.81, 0.8005], ["O", 0.8085, 0.6506, 0.6504], ["Zr", 0.6365, 0.0438, 0.8286], ["Zr", 0.2893, 0.0674, 0.8575], ["O", 0.1612, 0.5359, 0.7305], ["O", 0.011, 0.0096, 0.6483], ["Zr", 0.2184, 0.7422, 0.8407], ["Zr", 0.326, 0.3412, 0.6831], ["O", 0.3406, 0.6484, 0.7728], ["B", 0.3755, 0.7884, 0.7791], ["O", 0.6707, 0.3355, 0.9603], ["O", 0.9906, 0.5115, 0.6496], ["O", 0.542, 0.0219, 0.9669], ["N", 0.4813, 0.8956, 0.759], ["O", 0.3302, 0.1648, 0.649], ["N", 0.3416, 0.893, 0.9126], ["B", 0.757, 0.0934, 0.8985], ["O", 0.9327, 0.3949, 0.8069], ["Zr", 0.0085, 0.3454, 0.9329], ["O", 0.7798, 0.0819, 0.79], ["Zr", 0.9625, 0.0811, 0.6849], ["O", 0.4988, 0.5056, 0.6503], ["N", 0.0096, 0.7046, 0.9103], ["O", 0.8731, 0.8734, 0.9075], ["Zr", 0.3554, 0.0488, 0.6829], ["N", 0.7066, 0.0113, 0.872], ["O", 0.6772, 0.8499, 0.9646], ["B", 0.1572, 0.787, 0.7044], ["O", 0.5115, 0.5342, 0.9617], ["O", 0.5312, 0.1069, 0.7933], ["O", 0.3148, 0.3479, 0.9068], ["O", 0.8462, 0.8564, 0.6958], ["O", 0.7641, 0.3431, 0.7097], ["Zr", 0.7445, 0.9476, 0.754], ["O", 0.8093, 0.656, 0.7638], ["Zr", 0.9581, 0.0416, 0.8722], ["Zr", 0.3906, 0.6782, 0.7257], ["O", 0.4092, 0.5048, 0.8445], ["O", 0.7344, 0.588, 0.7075], ["O", 0.4593, 0.4782, 0.783], ["O", 0.9415, 0.9698, 0.7501], ["O", 0.0036, 0.9991, 0.964], ["Zr", 0.8364, 0.4973, 0.678], ["N", 0.0234, 0.6565, 0.7119], ["O", 0.9087, 0.1665, 0.9033], ["O", 0.8655, 0.3912, 0.9004], ["O", 0.7199, 0.5792, 0.9012], ["N", 0.645, 0.3847, 0.7829], ["Zr", 0.8183, 0.5114, 0.9302], ["O", 0.1005, 0.2775, 0.7775], ["O", 0.1562, 0.8334, 0.9641], ["N", 0.6499, 0.0726, 0.9203], ["O", 0.6183, 0.7339, 0.7481], ["O", 0.1368, 0.2171, 0.704], ["N", 0.4465, 0.5258, 0.7103], ["B", 0.6071, 0.244, 0.776], ["Zr", 0.638, 0.674, 0.6802], ["Zr", 0.8881, 0.6911, 0.8689], ["O", 0.2002, 0.8279, 0.6484], ["B", 0.5283, 0.0414, 0.7645], ["O", 0.6665, 0.8375, 0.6472], ["Zr", 0.1837, 0.7009, 0.9314], ["B", 0.7506, 0.843, 0.8252], ["O", 0.5119, 0.7054, 0.9127], ["Zr", 0.4549, 0.1025, 0.9293], ["B", 0.2698, 0.76, 0.6632]]}, "structure_after_r2scan": {"lattice_angstrom": [[9.228, 5.328, 0.0], [-9.228, 5.328, 0.0], [0.0, 0.0, 44.755]], "sites_fractional": [["Si", 0.9967, 0.4995, 0.6133], ["Si", 0.1684, 0.8303, 0.611], ["Si", 0.0017, 0.9984, 0.6116], ["Si", 0.1657, 0.3298, 0.6141], ["Si", 0.33, 0.6672, 0.6116], ["Si", 0.3311, 0.1659, 0.6119], ["Si", 0.4995, 0.5004, 0.6132], ["Si", 0.6658, 0.8323, 0.6104], ["Si", 0.4969, 0.0003, 0.6104], ["Si", 0.6682, 0.3342, 0.6133], ["Si", 0.8291, 0.6628, 0.6134], ["Si", 0.834, 0.1624, 0.6125], ["C", 0.1638, 0.6632, 0.5976], ["C", 0.3312, 0.0001, 0.5975], ["C", 0.1665, 0.1665, 0.5978], ["C", 0.3318, 0.4996, 0.5997], ["C", 0.4981, 0.833, 0.5977], ["C", 0.4998, 0.3332, 0.5993], ["C", 0.6652, 0.6653, 0.5983], ["C", 0.834, 0.998, 0.5976], ["C", 0.6677, 0.1663, 0.5989], ["C", 0.8321, 0.4995, 0.5982], ["C", 0.9994, 0.8294, 0.5994], ["C", 0.9995, 0.3323, 0.6], ["Si", 0.1656, 0.6655, 0.5558], ["Si", 0.3327, 0.0002, 0.5556], ["Si", 0.1668, 0.167, 0.556], ["Si", 0.3328, 0.4997, 0.5567], ["Si", 0.4995, 0.833, 0.5557], ["Si", 0.5002, 0.3336, 0.5566], ["Si", 0.6664, 0.6659, 0.5561], ["Si", 0.8337, 0.9999, 0.5558], ["Si", 0.6674, 0.1671, 0.5563], ["Si", 0.8331, 0.5, 0.5563], ["Si", 0.9997, 0.832, 0.5564], ["Si", 0.9999, 0.3331, 0.5568], ["C", 0.1667, 0.5, 0.5421], ["C", 0.3333, 0.8333, 0.5421], ["C", 0.1667, 1.0, 0.5421], ["C", 0.3333, 0.3333, 0.5421], ["C", 0.5, 0.6667, 0.5421], ["C", 0.5, 0.1667, 0.5421], ["C", 0.6667, 0.5, 0.5421], ["C", 0.8333, 0.8333, 0.5421], ["C", 0.6667, 1.0, 0.5421], ["C", 0.8333, 0.3333, 0.5421], ["C", 0.0, 0.6667, 0.5421], ["C", 0.0, 0.1667, 0.5421], ["Si", 0.1667, 0.5, 0.4998], ["Si", 0.3333, 0.8333, 0.4998], ["Si", 0.1667, 1.0, 0.4998], ["Si", 0.3333, 0.3333, 0.4998], ["Si", 0.5, 0.6667, 0.4998], ["Si", 0.5, 0.1667, 0.4998], ["Si", 0.6667, 0.5, 0.4998], ["Si", 0.8333, 0.8333, 0.4998], ["Si", 0.6667, 1.0, 0.4998], ["Si", 0.8333, 0.3333, 0.4998], ["Si", 0.0, 0.6667, 0.4998], ["Si", 0.0, 0.1667, 0.4998], ["C", 0.1667, 0.6667, 0.4857], ["C", 0.3333, 0.0, 0.4857], ["C", 0.1667, 0.1667, 0.4857], ["C", 0.3333, 0.5, 0.4857], ["C", 0.5, 0.8333, 0.4857], ["C", 0.5, 0.3333, 0.4857], ["C", 0.6667, 0.6667, 0.4857], ["C", 0.8333, 0.0, 0.4857], ["C", 0.6667, 0.1667, 0.4857], ["C", 0.8333, 0.5, 0.4857], ["C", 0.0, 0.8333, 0.4857], ["C", 0.0, 0.3333, 0.4857], ["Si", 0.1667, 0.6667, 0.4435], ["Si", 0.3333, 0.0, 0.4435], ["Si", 0.1667, 0.1667, 0.4435], ["Si", 0.3333, 0.5, 0.4435], ["Si", 0.5, 0.8333, 0.4435], ["Si", 0.5, 0.3333, 0.4435], ["Si", 0.6667, 0.6667, 0.4435], ["Si", 0.8333, 0.0, 0.4435], ["Si", 0.6667, 0.1667, 0.4435], ["Si", 0.8333, 0.5, 0.4435], ["Si", 0.0, 0.8333, 0.4435], ["Si", 0.0, 0.3333, 0.4435], ["C", 1.0, 0.5, 0.4296], ["C", 0.1667, 0.8333, 0.4296], ["C", 0.0, 0.0, 0.4296], ["C", 0.1667, 0.3333, 0.4296], ["C", 0.3333, 0.6667, 0.4296], ["C", 0.3333, 0.1667, 0.4296], ["C", 0.5, 0.5, 0.4296], ["C", 0.6667, 0.8333, 0.4296], ["C", 0.5, 1.0, 0.4296], ["C", 0.6667, 0.3333, 0.4296], ["C", 0.8333, 0.6667, 0.4296], ["C", 0.8333, 0.1667, 0.4296], ["Si", 1.0, 0.5, 0.3873], ["Si", 0.1667, 0.8333, 0.3873], ["Si", 0.0, 0.0, 0.3873], ["Si", 0.1667, 0.3333, 0.3873], ["Si", 0.3333, 0.6667, 0.3873], ["Si", 0.3333, 0.1667, 0.3873], ["Si", 0.5, 0.5, 0.3873], ["Si", 0.6667, 0.8333, 0.3873], ["Si", 0.5, 1.0, 0.3873], ["Si", 0.6667, 0.3333, 0.3873], ["Si", 0.8333, 0.6667, 0.3873], ["Si", 0.8333, 0.1667, 0.3873], ["C", 0.1667, 0.6667, 0.3732], ["C", 0.3333, 0.0, 0.3732], ["C", 0.1667, 0.1667, 0.3732], ["C", 0.3333, 0.5, 0.3732], ["C", 0.5, 0.8333, 0.3732], ["C", 0.5, 0.3333, 0.3732], ["C", 0.6667, 0.6667, 0.3732], ["C", 0.8333, 0.0, 0.3732], ["C", 0.6667, 0.1667, 0.3732], ["C", 0.8333, 0.5, 0.3732], ["C", 0.0, 0.8333, 0.3732], ["C", 0.0, 0.3333, 0.3732], ["H", 0.1667, 0.6667, 0.3493], ["H", 0.3333, 0.0, 0.3493], ["H", 0.1667, 0.1667, 0.3493], ["H", 0.3333, 0.5, 0.3493], ["H", 0.5, 0.8333, 0.3493], ["H", 0.5, 0.3333, 0.3493], ["H", 0.6667, 0.6667, 0.3493], ["H", 0.8333, 0.0, 0.3493], ["H", 0.6667, 0.1667, 0.3493], ["H", 0.8333, 0.5, 0.3493], ["H", 0.0, 0.8333, 0.3493], ["H", 0.0, 0.3333, 0.3493], ["Si", 0.9973, 0.4999, 0.9999], ["Si", 0.1647, 0.8335, 0.0009], ["Si", 0.002, 0.0022, 0.0009], ["Si", 0.1665, 0.3333, 0.9985], ["Si", 0.3321, 0.6663, 0.0], ["Si", 0.3352, 0.1631, 0.9975], ["Si", 0.5019, 0.5046, 0.9991], ["Si", 0.6682, 0.835, 0.0008], ["Si", 0.5056, 0.0017, 0.0031], ["Si", 0.6669, 0.335, 0.9985], ["Si", 0.8337, 0.6709, 0.9989], ["Si", 0.8311, 0.1654, 0.0023], ["C", 0.1647, 0.6658, 0.0137], ["C", 0.3351, 0.999, 0.0137], ["C", 0.1709, 0.1685, 0.0131], ["C", 0.3336, 0.5003, 0.0136], ["C", 0.4998, 0.8323, 0.0145], ["C", 0.4995, 0.3339, 0.0119], ["C", 0.6672, 0.668, 0.0142], ["C", 0.8345, 0.0015, 0.0148], ["C", 0.6683, 0.1711, 0.0154], ["C", 0.8326, 0.5016, 0.0132], ["C", 0.0, 0.8346, 0.0146], ["C", 0.999, 0.3336, 0.0134], ["Si", 0.1659, 0.6661, 0.0561], ["Si", 0.3333, 0.9999, 0.0562], ["Si", 0.1683, 0.1675, 0.0556], ["Si", 0.3335, 0.4997, 0.0558], ["Si", 0.4996, 0.8323, 0.0565], ["Si", 0.4995, 0.3333, 0.0552], ["Si", 0.6667, 0.6667, 0.0561], ["Si", 0.8336, 0.0, 0.0566], ["Si", 0.6672, 0.1683, 0.0569], ["Si", 0.8329, 0.5002, 0.0557], ["Si", 0.9995, 0.833, 0.0563], ["Si", 0.9999, 0.3335, 0.0561], ["C", 0.1667, 0.5, 0.0702], ["C", 0.3333, 0.8333, 0.0702], ["C", 0.1667, 1.0, 0.0702], ["C", 0.3333, 0.3333, 0.0702], ["C", 0.5, 0.6667, 0.0702], ["C", 0.5, 0.1667, 0.0702], ["C", 0.6667, 0.5, 0.0702], ["C", 0.8333, 0.8333, 0.0702], ["C", 0.6667, 1.0, 0.0702], ["C", 0.8333, 0.3333, 0.0702], ["C", 0.0, 0.6667, 0.0702], ["C", 0.0, 0.1667, 0.0702], ["Si", 0.1667, 0.5, 0.1125], ["Si", 0.3333, 0.8333, 0.1125], ["Si", 0.1667, 1.0, 0.1125], ["Si", 0.3333, 0.3333, 0.1125], ["Si", 0.5, 0.6667, 0.1125], ["Si", 0.5, 0.1667, 0.1125], ["Si", 0.6667, 0.5, 0.1125], ["Si", 0.8333, 0.8333, 0.1125], ["Si", 0.6667, 1.0, 0.1125], ["Si", 0.8333, 0.3333, 0.1125], ["Si", 0.0, 0.6667, 0.1125], ["Si", 0.0, 0.1667, 0.1125], ["C", 0.1667, 0.6667, 0.1266], ["C", 0.3333, 0.0, 0.1266], ["C", 0.1667, 0.1667, 0.1266], ["C", 0.3333, 0.5, 0.1266], ["C", 0.5, 0.8333, 0.1266], ["C", 0.5, 0.3333, 0.1266], ["C", 0.6667, 0.6667, 0.1266], ["C", 0.8333, 0.0, 0.1266], ["C", 0.6667, 0.1667, 0.1266], ["C", 0.8333, 0.5, 0.1266], ["C", 0.0, 0.8333, 0.1266], ["C", 0.0, 0.3333, 0.1266], ["Si", 0.1667, 0.6667, 0.1688], ["Si", 0.3333, 0.0, 0.1688], ["Si", 0.1667, 0.1667, 0.1688], ["Si", 0.3333, 0.5, 0.1688], ["Si", 0.5, 0.8333, 0.1688], ["Si", 0.5, 0.3333, 0.1688], ["Si", 0.6667, 0.6667, 0.1688], ["Si", 0.8333, 0.0, 0.1688], ["Si", 0.6667, 0.1667, 0.1688], ["Si", 0.8333, 0.5, 0.1688], ["Si", 0.0, 0.8333, 0.1688], ["Si", 0.0, 0.3333, 0.1688], ["C", 1.0, 0.5, 0.1827], ["C", 0.1667, 0.8333, 0.1827], ["C", 0.0, 0.0, 0.1827], ["C", 0.1667, 0.3333, 0.1827], ["C", 0.3333, 0.6667, 0.1827], ["C", 0.3333, 0.1667, 0.1827], ["C", 0.5, 0.5, 0.1827], ["C", 0.6667, 0.8333, 0.1827], ["C", 0.5, 1.0, 0.1827], ["C", 0.6667, 0.3333, 0.1827], ["C", 0.8333, 0.6667, 0.1827], ["C", 0.8333, 0.1667, 0.1827], ["Si", 1.0, 0.5, 0.225], ["Si", 0.1667, 0.8333, 0.225], ["Si", 0.0, 0.0, 0.225], ["Si", 0.1667, 0.3333, 0.225], ["Si", 0.3333, 0.6667, 0.225], ["Si", 0.3333, 0.1667, 0.225], ["Si", 0.5, 0.5, 0.225], ["Si", 0.6667, 0.8333, 0.225], ["Si", 0.5, 1.0, 0.225], ["Si", 0.6667, 0.3333, 0.225], ["Si", 0.8333, 0.6667, 0.225], ["Si", 0.8333, 0.1667, 0.225], ["C", 0.1667, 0.6667, 0.2391], ["C", 0.3333, 0.0, 0.2391], ["C", 0.1667, 0.1667, 0.2391], ["C", 0.3333, 0.5, 0.2391], ["C", 0.5, 0.8333, 0.2391], ["C", 0.5, 0.3333, 0.2391], ["C", 0.6667, 0.6667, 0.2391], ["C", 0.8333, 0.0, 0.2391], ["C", 0.6667, 0.1667, 0.2391], ["C", 0.8333, 0.5, 0.2391], ["C", 0.0, 0.8333, 0.2391], ["C", 0.0, 0.3333, 0.2391], ["H", 0.1667, 0.6667, 0.263], ["H", 0.3333, 0.0, 0.263], ["H", 0.1667, 0.1667, 0.263], ["H", 0.3333, 0.5, 0.263], ["H", 0.5, 0.8333, 0.263], ["H", 0.5, 0.3333, 0.263], ["H", 0.6667, 0.6667, 0.263], ["H", 0.8333, 0.0, 0.263], ["H", 0.6667, 0.1667, 0.263], ["H", 0.8333, 0.5, 0.263], ["H", 0.0, 0.8333, 0.263], ["H", 0.0, 0.3333, 0.263], ["O", 0.8308, 0.14, 0.6497], ["Zr", 0.1257, 0.435, 0.7848], ["O", 0.5695, 0.8179, 0.7], ["O", 0.1681, 0.3164, 0.6505], ["O", 0.4351, 0.9177, 0.8497], ["N", 0.398, 0.1699, 0.8927], ["O", 0.6806, 0.3427, 0.6496], ["Zr", 0.6922, 0.7177, 0.9338], ["N", 0.2888, 0.7975, 0.694], ["Zr", 0.9137, 0.7818, 0.7292], ["N", 0.0114, 0.5139, 0.7608], ["N", 0.8306, 0.6767, 0.9605], ["B", 0.6747, 0.0774, 0.951], ["O", 0.6473, 0.8166, 0.8265], ["N", 0.1572, 0.3396, 0.9606], ["N", 0.1655, 0.5081, 0.9129], ["O", 0.9038, 0.1338, 0.8369], ["Zr", 0.3334, 0.4893, 0.9332], ["O", 0.3669, 0.6579, 0.8635], ["Zr", 0.904, 0.3297, 0.8572], ["Zr", 0.6445, 0.9942, 0.674], ["O", 0.1291, 0.8278, 0.8516], ["O", 0.0936, 0.0596, 0.8367], ["B", 0.3465, 0.5428, 0.8455], ["O", 0.8027, 0.0826, 0.7074], ["Zr", 0.5345, 0.4034, 0.8217], ["Zr", 0.0451, 0.9025, 0.9324], ["O", 0.7591, 0.5251, 0.8323], ["Zr", 0.4934, 0.8436, 0.8904], ["O", 0.0185, 0.5595, 0.8531], ["N", 0.6183, 0.1435, 0.7483], ["B", 0.0586, 0.5586, 0.7313], ["O", 0.1514, 0.9157, 0.7074], ["O", 0.3218, 0.6628, 0.9635], ["O", 0.321, 0.6843, 0.6487], ["O", 0.8309, 0.8001, 0.8557], ["O", 0.2284, 0.5087, 0.8267], ["O", 0.7069, 0.2182, 0.8459], ["O", 0.408, 0.2261, 0.7041], ["O", 0.344, 0.1393, 0.961], ["Zr", 0.9759, 0.0596, 0.7982], ["Zr", 0.6012, 0.5156, 0.749], ["B", 0.648, 0.2007, 0.7186], ["O", 0.9887, 0.4969, 0.9618], ["O", 0.4883, 0.0001, 0.6473], ["O", 0.8602, 0.8374, 0.8041], ["Zr", 0.8531, 0.4948, 0.7917], ["N", 0.1359, 0.0668, 0.8966], ["B", 0.2809, 0.196, 0.9009], ["O", 0.399, 0.1969, 0.8267], ["O", 0.8108, 0.1562, 0.9643], ["O", 0.5578, 0.097, 0.6976], ["O", 0.2822, 0.7664, 0.7978], ["O", 0.8084, 0.6483, 0.6501], ["Zr", 0.6572, 0.0169, 0.8292], ["Zr", 0.2696, 0.0491, 0.8555], ["O", 0.1589, 0.5264, 0.7183], ["O", 0.0087, 0.0015, 0.6475], ["Zr", 0.2342, 0.7184, 0.8406], ["Zr", 0.3326, 0.3411, 0.6828], ["O", 0.3268, 0.6134, 0.7671], ["B", 0.3654, 0.7517, 0.7766], ["O", 0.6721, 0.334, 0.9614], ["O", 0.9893, 0.5093, 0.6496], ["O", 0.5423, 0.0195, 0.9664], ["N", 0.4758, 0.8628, 0.7578], ["O", 0.3295, 0.1641, 0.6489], ["N", 0.3436, 0.8806, 0.9125], ["B", 0.7534, 0.0826, 0.8977], ["O", 0.9439, 0.3799, 0.8106], ["Zr", 0.0048, 0.339, 0.9333], ["O", 0.7735, 0.0372, 0.7855], ["Zr", 0.9763, 0.0998, 0.6813], ["O", 0.4991, 0.5065, 0.6503], ["N", 0.0109, 0.7021, 0.9113], ["O", 0.8637, 0.8792, 0.9117], ["Zr", 0.3516, 0.0453, 0.6827], ["N", 0.7045, 0.9777, 0.875], ["O", 0.6734, 0.8445, 0.9646], ["B", 0.1525, 0.7857, 0.7049], ["O", 0.5076, 0.5236, 0.9622], ["O", 0.5383, 0.0748, 0.7932], ["O", 0.3058, 0.3297, 0.9074], ["O", 0.8483, 0.8679, 0.696], ["O", 0.7482, 0.3348, 0.7104], ["Zr", 0.7377, 0.9417, 0.7447], ["O", 0.8213, 0.6259, 0.7621], ["Zr", 0.9432, 0.0159, 0.8723], ["Zr", 0.3718, 0.6659, 0.7214], ["O", 0.4274, 0.4804, 0.8459], ["O", 0.7383, 0.5857, 0.7053], ["O", 0.4916, 0.4847, 0.7848], ["O", 0.9392, 0.9648, 0.7521], ["O", 0.0074, 0.0033, 0.9649], ["Zr", 0.8314, 0.4902, 0.6779], ["N", 0.0226, 0.657, 0.7138], ["O", 0.9082, 0.1793, 0.8973], ["O", 0.8598, 0.3923, 0.9009], ["O", 0.7232, 0.5729, 0.9029], ["N", 0.6416, 0.3504, 0.7814], ["Zr", 0.8132, 0.5041, 0.9325], ["O", 0.1059, 0.2475, 0.7783], ["O", 0.1567, 0.8311, 0.9641], ["N", 0.6521, 0.0731, 0.9198], ["O", 0.672, 0.7314, 0.7439], ["O", 0.1464, 0.212, 0.7041], ["N", 0.4519, 0.5284, 0.7092], ["B", 0.6093, 0.21, 0.7757], ["Zr", 0.6434, 0.6789, 0.6812], ["Zr", 0.9091, 0.6604, 0.8697], ["O", 0.1977, 0.8287, 0.648], ["B", 0.5303, 0.0096, 0.7645], ["O", 0.6594, 0.8336, 0.6471], ["Zr", 0.185, 0.695, 0.9322], ["B", 0.7706, 0.8077, 0.8276], ["O", 0.505, 0.6859, 0.9139], ["Zr", 0.4512, 0.0921, 0.9281], ["B", 0.2664, 0.7612, 0.6629]]}, "definitions": "The barrier for holes is the channel's valence edge less the insulator's, and that for electrons is the insulator's conduction edge less the channel's. By our own rule, the glass's valence edge passes over one filled level for every 20 anions, which in oxides usually puts it 0.2 to 0.7 eV under the highest, and with nitrogen can put it further. Its conduction edge passes over up to as many empty levels that are spread over fewer than ten atoms.", "run_times": ["r²SCAN and HSE06 on the channel's crystal (8 atoms): 8 s on 16 vCPUs (Intel Xeon).", "melt, quench and vibrations of the glass with PET-MAD, 6 runs (107 atoms): 848 to 1,834 s each on 4 vCPUs (AMD EPYC, Intel Xeon).", "r²SCAN relaxation of the glass in the DFT code, 6 runs (107 atoms): 286 to 743 s each on 16 vCPUs (Intel Xeon).", "levels of the glass in the DFT code, once with HSE06 and twice with dielectric-dependent PBE0, 6 runs (107 atoms): 267 to 460 s each on 16 vCPUs (Intel Xeon).", "melt and quench of the insulator on the channel with PET-MAD, 10 runs (286 atoms): 586 to 2,228 s each on 16 vCPUs (AMD EPYC, Intel Xeon).", "r²SCAN relaxation of the stack in the DFT code, 10 runs (382 atoms): 258 to 573 s each on 16 vCPUs (Intel Xeon)."]}